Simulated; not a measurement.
{"formula": "ZrTi2AuN", "space_group": "P4/mmm", "property": "magnetic ordering temperature, exchange couplings and magnons", "method": {"name": "r²SCAN linear response, with a classical Monte Carlo", "program": "The DFT code and UppASD 6.0.2"}, "notes": ["The spins are turned slightly, with all the electrons free to relax, and the energy is mapped on E = −Σ J e·e over pairs of unit vectors, so a positive J favours parallel spins.", "The Curie–Weiss temperature is much rougher than an ordering temperature, and can have the wrong sign where couplings compete.", "A coupling's neighbours are the number of such pairs that an atom of its first site has, on average.", "The values leave out spin–orbit coupling.", "The remaining notes are on the crystal's structure and ground state.", "r²SCAN can give a metal moments that are too large, or that the real one lacks, and can choose the wrong order."], "caution": "Some of these results are doubtful; see the notes after them.", "structure": {"cell": {"a": 4.128, "c": 4.468}, "sites": [["Zr", "1a", 0, 0, 0], ["Ti", "2e", 0, 0.5, 0.5], ["Au", "1c", 0.5, 0.5, 0], ["N", "1b", 0, 0, 0.5]], "relaxed_in": "r²SCAN", "starting_structure": "a calculated one from the Alexandria database"}, "values": {"neel_temperature_K": 139, "mean_field_temperature_K": 169, "curie_weiss_temperature_K": 87, "model_keeps_the_order": true, "magnon_bandwidth_meV": 232, "fastest_magnon_speed_km_per_s": 30, "mean_spins_with_what_they_induce_μB": {"Ti": 0.64}, "chief_couplings": [{"pair": "Ti–Ti", "distance_Å": 2.92, "neighbours": 4, "spins": "parallel", "J_meV": 6.62}, {"pair": "Ti–Ti", "distance_Å": 4.13, "neighbours": 2, "spins": "parallel", "J_meV": -2.55}, {"pair": "Ti–Ti", "distance_Å": 4.13, "neighbours": 2, "spins": "parallel", "J_meV": -0.33}, {"pair": "Ti–Ti", "distance_Å": 4.47, "neighbours": 2, "spins": "opposed", "J_meV": -2.14}, {"pair": "Ti–Ti", "distance_Å": 5.34, "neighbours": 8, "spins": "opposed", "J_meV": 0.47}, {"pair": "Ti–Ti", "distance_Å": 5.84, "neighbours": 4, "spins": "parallel", "J_meV": 1.94}, {"pair": "Ti–Ti", "distance_Å": 6.08, "neighbours": 4, "spins": "opposed", "J_meV": -1.45}, {"pair": "Ti–Ti", "distance_Å": 6.08, "neighbours": 4, "spins": "opposed", "J_meV": 0.59}, {"pair": "Ti–Ti", "distance_Å": 8.26, "neighbours": 2, "spins": "parallel", "J_meV": -0.95}, {"pair": "Ti–Ti", "distance_Å": 8.26, "neighbours": 2, "spins": "parallel", "J_meV": -0.48}]}, "ground_state": {"method": "r²SCAN", "program": "dft", "energy_above_hull_meV_per_atom": 26, "magnetic_order": "antiferromagnetic"}, "notes_on_the_results": {"notes": ["In this calculation it is a metal.", "All of one atom's couplings add up to: Ti +43.7 meV. In such a sum each counts as positive where it favours this order. The model fades them out between 12 and 24 Å, and each sum is of the faded ones, though the chief couplings are given whole. Couplings that aren't listed change these sums markedly. In the model, parallel spins lie 11 meV per spin above this order, with the structure held.", "In the model this order is stable against every small turn, so no spiral, canting or other order lies lower.", "Moments this small change their size as they turn, which the model leaves out, so the temperatures may be wrong by a factor of two or more. Couplings that oppose this order cancel 36% of those that favour it. The Monte Carlo's figure is sensitive to errors in that share.", "The magnons are from linear spin-wave theory without anisotropy. The higher magnons would be broadened by the electrons' spin flips. The model holds these small moments at a fixed size, so its magnons may be far off.", "The response is on a k-mesh of 576 points, with a smearing of 0.1 eV.", "A metal's distant couplings converge slowly. In our test on 142 metals of up to 16 atoms, by the force theorem, a k-mesh 1.5 times as fine, with the couplings faded out by 36 Å, changed the mean-field temperature by a median 1%. It changed those stiffnesses and magnon speeds that we would give as values by a median 3%, and one in ten by over 14%, and it reversed the order's stability against small turns in 9 of the metals."]}, "run_times": {"this_property": ["r²SCAN single point (10 atoms, 100 k-points, spin-polarised, light settings): 12 s on 4 vCPUs (AMD EPYC).", "r²SCAN single point with exchange couplings (10 atoms, 576 k-points, spin-polarised): 14 min on 8 vCPUs (Intel Xeon).", "UppASD, classical Heisenberg Monte Carlo temperature scan with the model's ground state and spin waves (4 spins and 3,100 couplings per cell, supercells of some thousands of spins): 5.5 min on 4 vCPUs (AMD EPYC).", "Together these used 2.2 vCPU-hours."]}}